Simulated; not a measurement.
{"formula": "YbTh(PO4)2", "space_group": "C2", "property": "electric field gradients and quadrupole couplings", "method": {"name": "r²SCAN", "program": "dft", "known_error": "In our tests on 74 crystals, 83 quadrupole couplings of various elements lay typically 10% from the measured ones, and within 25% four times in five, though small ones can be far off."}, "notes": ["The gradients are for atoms at rest. Vzz is the tensor's principal value of largest size. A coupling is the size of eQVzz/h, for the isotope's tabulated quadrupole moment Q (Stone, IAEA, INDC(NDS)-0833, 2021). A site's number counts its element's sites in the structure's order.", "Spin–orbit coupling is left out, which can move the gradients at and beside Yb and Th. In our tests it moved some heavy elements' by next to nothing, and Bi's in Bi₂Se₃ by over half.", "We haven't compared a gradient at Th with measurement, so the known error doesn't cover it.", "The remaining notes are on the crystal's structure and ground state.", "r²SCAN binds trivalent Yb too weakly, by about 0.6 eV for each Yb atom beyond its usual error, and divalent YbCl₂ by 0.4, in our tests against measurement.", "r²SCAN puts ytterbium's filled 4f states too high, so the real gap may be much wider than r²SCAN's.", "The ground state's two gaps alone don't show whether spin–orbit coupling has inverted the bands.", "With spin–orbit coupling a gap in r²SCAN is usually too narrow, unless the bands are inverted, so it needn't be nearer the real one than the gap without."], "caution": "Some of these results are doubtful; see the notes after them.", "structure": {"cell": {"a": 7.622, "b": 5.11, "c": 8.029, "beta": 90.71}, "sites": [["Yb", "2a", 0, 0, 0], ["Th", "2b", 0, 0.9935, 0.5], ["P", "4c", 0.1108, 0.4357, 0.7545], ["O", "4c", 0.0516, 0.2535, 0.2583], ["O", "4c", 0.0594, 0.7264, 0.7424], ["O", "4c", 0.2105, 0.361, 0.5903], ["O", "4c", 0.2092, 0.367, 0.9125]], "relaxed_in": "r²SCAN", "starting_structure": "a calculated one from the Alexandria database"}, "values": {"sites": {"Yb": {"Vzz_1e21_V_per_m2": null}, "Th": {"Vzz_1e21_V_per_m2": -50.3, "asymmetry": 0.14, "isotope": "229Th", "quadrupole_coupling_size_MHz": 3784, "highest_NQR_line_MHz": 1131}, "P": {"Vzz_1e21_V_per_m2": 2.87, "asymmetry": 0.96}, "O1": {"Vzz_1e21_V_per_m2": 7.39, "asymmetry": 0.14, "Vzz_axis": "towards a neighbouring P", "isotope": "17O", "quadrupole_coupling_size_MHz": 4.57, "highest_NQR_line_MHz": 1.37}, "O2": {"Vzz_1e21_V_per_m2": 8.38, "asymmetry": 0.3, "Vzz_axis": "towards a neighbouring P", "isotope": "17O", "quadrupole_coupling_size_MHz": 5.19, "highest_NQR_line_MHz": 1.53}, "O3": {"Vzz_1e21_V_per_m2": 7.63, "asymmetry": 0.41, "Vzz_axis": "towards a neighbouring P", "isotope": "17O", "quadrupole_coupling_size_MHz": 4.72, "highest_NQR_line_MHz": 1.37}, "O4": {"Vzz_1e21_V_per_m2": 7.67, "asymmetry": 0.31, "Vzz_axis": "towards a neighbouring P", "isotope": "17O", "quadrupole_coupling_size_MHz": 4.75, "highest_NQR_line_MHz": 1.4}}}, "ground_state": {"method": "r²SCAN", "program": "dft", "energy_above_hull_meV_per_atom": 45, "magnetic_order": "none"}, "notes_on_the_results": {"notes": ["In 10²¹ V/m², Vzz comes out as −18.6 (asymmetry 0.33) at Yb. That isn't given as a value, since the f shell may be partly filled, and this calculation can't be relied on for which of its orbitals are filled.", "By Löwdin's projections, O2's p orbital along the axis of Vzz holds 1.54 electrons, and the two across it 1.75 each on average; O3's p orbital along the axis of Vzz holds 1.55 electrons, and the two across it 1.74 each on average; O4's p orbital along the axis of Vzz holds 1.55 electrons, and the two across it 1.75 each on average. These counts move charge from anions to cations, so they compare only between sites with like neighbours, and to about 0.03 electron. In our tests such counts followed large changes of a gradient, but not always those of about 10%.", "Where the asymmetry is near 1, Vzz's sign and axis say little."]}, "run_times": {"this_property": ["r²SCAN single point with electric field gradients (12 atoms, 256 k-points): 34 s on 4 vCPUs (AMD EPYC).", "r²SCAN single point (12 atoms, 256 k-points): 2.2 min on 4 vCPUs (AMD EPYC).", "Together these used 11 vCPU-minutes."]}}